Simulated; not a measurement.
{"material": "amorphous SiO₂/largely crystalline HfO₂ with an oxide layer of 75% Al and 25% P", "family": "dipole layers between amorphous silica and largely crystalline hafnia", "design": {"dopant": "Al", "codopant": "P", "share": 25}, "added_cations_1e14_per_cm2": {"Al": 5.44, "P": 1.81}, "method": "Learned potentials made this structure. NEP89 quenched the two films, and PET-MAD relaxed them, and then, with every mass set to 25 u, melted the middle of the stack at 5000 K, held it at 3200 K for 4.5 ps, cooled it to 1400 K in 9 ps and then to 100 K, and relaxed it. r²SCAN at 500 eV (PAW, Γ point, dipole correction) then relaxed it for up to 12 steps, towards 0.12 eV/Å. Atoms tagged 0 stayed where the potentials put them, and those tagged 2 moved as one body. The undoped stacks' and crystalline oxides' values were calculated beforehand in the DFT code, with the same PAW files. A threshold shift is the vacuum step of a blank, which is the same stack with a layer of HfO₂, less this stack's. In trials with P alone, no chain of bonds joined the silica to the hafnia in 3 of 16 cells. The shift of such a cell is that of two separate faces with the oxide between them, and not of a bonded gate stack.", "check_against_measurements": "This method missed its check: for six elements, differences between mean shifts were 0.32 V off, where 0.25 was allowed and predicting no change gives 0.44. That supports a large change's direction, and not its size. The other quantities are unchecked. Measured with Al alone, in other stacks: +40 mV for each 10¹⁴/cm² (Suarez-Segovia et al., IEEE Electron Device Letters), and +0.12 V for 0.56 nm of its oxide (Zheng et al., IEEE Transactions on Electron Devices, 2022). No measured shift was compared for P.", "limits": "There is no silicon channel, gate metal or fixed charge, and the layer was put at the interface by hand. The potentials have no explicit long-range electrostatics. PET-MAD's energies favour large dipoles more than r²SCAN's do, so it probably exaggerates differences between layers. The slab's free faces can set its gap. The melt's height is fixed by an assumed volume for each oxide, which the added thickness mostly repeats.", "note": "This is one small glass. Its step scatters from glass to glass by 0.6 to 1.2 V, depending on the layer, so only the mean of many is a prediction. A state's shares are as the DFT code divides it among the atoms, and another division would give other shares.", "zero_of_the_shifts": "The blank only adds HfO₂ to HfO₂, which should shift nothing, yet its vacuum step lies 0.26 ± 0.05 V from that of the stack with no layer, for an unknown cause. So the zero of these shifts is unsure by about that much, and those from the blank were mostly more negative than the measured ones.", "threshold_shift_of_all_cells_V": {"mean": 0.041, "standard_error": 0.094, "cells": 127, "mean_from_the_stack_with_no_layer": 0.302}, "r2SCAN": {"vacuum_step_hafnia_less_silica_eV": -3.647, "slab_gap_eV": 1.819, "highest_filled_state_shares": {"O": 0.94, "Si": 0.06, "Hf": 0.0, "Al": 0.0, "P": 0.0}, "lowest_empty_state_shares": {"O": 0.41, "Si": 0.0, "Hf": 0.59, "Al": 0.0, "P": 0.0}, "threshold_shift_V": 2.649, "largest_force_left_eV_per_angstrom": 0.795, "dopants": {"Al": {"effective_coordination_number": 4.03, "oxygen_bond_angstrom": 1.773, "share_of_its_oxygens_on_Si": 0.55, "share_of_its_oxygens_on_Hf": 0.5}, "P": {"effective_coordination_number": 3.96, "oxygen_bond_angstrom": 1.541, "share_of_its_oxygens_on_Si": 0.38, "share_of_its_oxygens_on_Hf": 0.5}}, "Si_O_Si_bridges": 40, "oxygens_on_one_Si": 17, "O_O_bonds": 0}, "structure_from_the_learned_potentials": {"cell_angstrom": [10.5, 10.5, 29.0], "elements": "O O Si Si Si Si O Si O O O Si O O O O O O O O Si Si Si Si O O O O O O O Si O O O O O O Si O Si O O O Si Si Si Si O O Si Si Si O O O Si O O O O O O Si Si Si O O O O O O Hf O O O Hf O Hf O O Hf Hf O Hf O O O O Hf O Hf Hf O O O O O O O O O O O O O O O O Hf O O Hf Hf O Hf O O O O Hf Hf Hf O Hf Hf Hf Hf O O O O O O Hf O O O O Hf Hf O O Hf O Al Al O O O Al Al Al O O O O P O Al O O O O P O", "tags": "0100001111100111010100100100001000100110110110111110111110110001001100001121112222212221222111221122212121111112122221121212122112112221121121211111111111111111111111", "positions_angstrom": [[1.488, 1.186, 6.979], [3.834, 1.364, 10.134], [5.208, 3.607, 6.324], [2.001, 6.512, 8.544], [0.108, 1.765, 7.674], [2.524, 10.424, 6.754], [0.022, 3.568, 11.346], [7.687, 9.792, 12.8], [2.812, 6.146, 10.073], [6.307, 10.427, 13.304], [8.552, 1.984, 10.556], [10.142, 4.735, 7.974], [2.964, 9.984, 8.272], [3.422, 3.618, 10.887], [4.515, 9.484, 10.346], [0.307, 1.036, 11.728], [0.076, 7.246, 5.18], [10.495, 8.678, 12.098], [6.92, 10.474, 6.192], [3.57, 7.085, 16.841], [5.449, 0.636, 6.526], [6.545, 5.991, 6.465], [3.675, 5.194, 10.939], [3.738, 6.014, 6.188], [5.057, 3.62, 7.94], [6.87, 3.656, 9.39], [7.717, 6.801, 5.709], [5.443, 2.107, 5.847], [2.614, 6.814, 5.356], [1.752, 9.341, 5.822], [0.987, 7.445, 9.831], [5.653, 4.68, 9.003], [9.348, 0.839, 7.165], [1.266, 7.563, 7.548], [10.097, 9.713, 9.757], [9.539, 5.99, 7.153], [3.376, 6.123, 7.773], [3.655, 10.021, 12.989], [9.413, 4.707, 11.048], [9.103, 8.836, 6.295], [4.903, 7.415, 15.905], [0.319, 1.877, 9.255], [10.342, 3.314, 7.194], [7.788, 9.95, 11.134], [7.321, 3.013, 10.762], [9.23, 7.217, 6.109], [4.311, 2.348, 11.335], [2.841, 10.298, 14.382], [5.187, 5.352, 10.373], [9.721, 5.922, 12.222], [10.188, 2.065, 10.735], [4.172, 0.146, 9.151], [3.482, 9.244, 11.577], [9.296, 4.769, 9.426], [7.968, 4.228, 11.661], [2.05, 9.594, 10.966], [0.7, 8.805, 10.538], [7.96, 9.428, 8.389], [4.074, 2.043, 12.885], [8.56, 7.643, 10.296], [6.523, 4.466, 5.898], [3.907, 4.44, 5.76], [3.986, 0.092, 6.006], [8.526, 9.204, 9.878], [1.427, 7.761, 5.932], [8.323, 10.082, 6.963], [5.968, 2.397, 11.398], [3.511, 7.723, 12.247], [5.176, 6.732, 5.998], [1.083, 5.178, 8.584], [6.45, 5.825, 8.116], [5.37, 0.556, 8.145], [10.442, 2.759, 16.677], [2.194, 6.644, 14.243], [7.48, 4.236, 21.998], [9.448, 7.647, 19.443], [7.375, 1.063, 19.356], [9.39, 5.02, 20.213], [7.481, 8.017, 23.377], [0.486, 6.771, 21.795], [3.981, 4.242, 22.007], [5.732, 5.353, 22.281], [3.979, 8.02, 23.382], [5.71, 7.943, 19.441], [5.731, 0.109, 22.289], [0.481, 4.241, 22.007], [9.231, 1.471, 23.77], [8.656, 2.652, 19.516], [2.23, 1.476, 23.777], [3.981, 2.772, 23.401], [5.731, 1.473, 23.767], [1.006, 8.236, 19.52], [7.732, 8.653, 19.809], [2.116, 4.104, 20.275], [2.231, 9.168, 23.814], [2.231, 3.921, 23.82], [3.029, 7.589, 19.456], [1.343, 0.205, 14.073], [9.227, 3.917, 23.819], [0.484, 9.495, 21.997], [3.973, 1.523, 21.814], [6.074, 2.724, 19.617], [2.229, 6.726, 23.76], [2.197, 9.982, 20.086], [7.479, 1.519, 21.812], [3.283, 1.828, 18.982], [4.13, 0.639, 15.162], [5.802, 0.0, 20.234], [1.144, 9.207, 17.776], [4.514, 6.387, 18.645], [8.862, 10.388, 20.246], [3.969, 6.771, 21.796], [2.01, 0.66, 18.057], [0.483, 8.018, 23.382], [5.733, 9.164, 23.809], [2.231, 0.114, 22.295], [7.481, 9.491, 21.991], [3.952, 10.079, 17.896], [8.086, 5.545, 18.111], [3.979, 9.496, 21.997], [0.296, 3.294, 19.926], [0.481, 2.772, 23.402], [4.028, 3.349, 19.828], [9.232, 6.721, 23.749], [1.602, 7.688, 16.347], [9.231, 5.352, 22.281], [2.23, 5.358, 22.286], [4.184, 9.337, 19.719], [0.459, 1.712, 18.761], [5.734, 3.918, 23.82], [0.016, 4.222, 18.1], [7.886, 8.175, 13.07], [5.729, 6.724, 23.748], [0.483, 1.523, 21.814], [7.481, 2.77, 23.398], [7.467, 9.802, 18.315], [1.497, 1.614, 16.428], [9.23, 9.162, 23.807], [0.88, 6.708, 18.172], [7.437, 4.251, 19.649], [9.232, 0.108, 22.29], [5.551, 8.849, 16.003], [7.479, 6.765, 21.793], [9.865, 5.616, 14.382], [6.429, 2.235, 14.82], [9.81, 5.912, 18.624], [7.23, 5.334, 16.56], [4.674, 6.913, 14.356], [3.966, 4.575, 18.326], [10.45, 7.093, 15.497], [5.295, 1.217, 13.796], [9.042, 7.57, 11.944], [5.043, 10.402, 16.546], [6.679, 3.67, 16.885], [2.694, 9.053, 15.408], [3.681, 5.401, 12.614], [5.692, 5.264, 20.138], [3.444, 6.698, 13.4], [8.494, 2.064, 16.406], [0.041, 10.398, 12.959], [8.927, 0.027, 13.542], [6.228, 1.216, 17.093], [5.838, 6.373, 16.801], [8.116, 5.478, 15.121], [6.973, 2.299, 16.223], [0.096, 4.012, 15.192]]}, "structure_after_r2SCAN": {"cell_angstrom": [10.5, 10.5, 29.0], "elements": "O O Si Si Si Si O Si O O O Si O O O O O O O O Si Si Si Si O O O O O O O Si O O O O O O Si O Si O O O Si Si Si Si O O Si Si Si O O O Si O O O O O O Si Si Si O O O O O O Hf O O O Hf O Hf O O Hf Hf O Hf O O O O Hf O Hf Hf O O O O O O O O O O O O O O O O Hf O O Hf Hf O Hf O O O O Hf Hf Hf O Hf Hf Hf Hf O O O O O O Hf O O O O Hf Hf O O Hf O Al Al O O O Al Al Al O O O O P O Al O O O O P O", "tags": "0100001111100111010100100100001000100110110110111110111110110001001100001121112222212221222111221122212121111112122221121212122112112221121121211111111111111111111111", "positions_angstrom": [[1.488, 1.186, 6.979], [3.801, 1.352, 10.122], [5.208, 3.607, 6.324], [2.001, 6.512, 8.544], [0.108, 1.765, 7.674], [2.524, 10.424, 6.754], [-0.024, 3.518, 11.37], [7.737, 9.698, 12.766], [2.797, 6.1, 10.06], [6.358, 10.336, 13.278], [8.505, 1.946, 10.615], [10.142, 4.735, 7.974], [2.964, 9.984, 8.272], [3.33, 3.529, 10.931], [4.613, 9.524, 10.326], [0.301, 0.983, 11.702], [0.076, 7.246, 5.18], [10.516, 8.616, 12.047], [6.92, 10.474, 6.192], [3.715, 6.8, 16.531], [5.449, 0.636, 6.526], [6.545, 5.991, 6.465], [3.607, 5.096, 10.891], [3.738, 6.014, 6.188], [5.057, 3.62, 7.94], [6.839, 3.624, 9.428], [7.717, 6.801, 5.709], [5.443, 2.107, 5.847], [2.614, 6.814, 5.356], [1.752, 9.341, 5.822], [0.988, 7.389, 9.814], [5.653, 4.68, 9.003], [9.348, 0.839, 7.165], [1.266, 7.563, 7.548], [10.151, 9.669, 9.729], [9.539, 5.99, 7.153], [3.376, 6.123, 7.773], [3.669, 9.726, 13.06], [9.39, 4.655, 10.982], [9.103, 8.836, 6.295], [5.113, 7.048, 15.674], [0.278, 1.868, 9.262], [10.342, 3.314, 7.194], [7.859, 9.899, 11.122], [7.277, 2.986, 10.798], [9.23, 7.217, 6.109], [4.257, 2.284, 11.35], [2.872, 10.268, 14.378], [5.145, 5.251, 10.406], [9.766, 5.876, 12.087], [10.15, 2.016, 10.734], [4.172, 0.146, 9.151], [3.611, 9.147, 11.538], [9.263, 4.714, 9.391], [7.96, 4.209, 11.668], [2.141, 9.446, 10.991], [0.752, 8.751, 10.504], [7.96, 9.428, 8.389], [4.006, 1.835, 12.872], [8.579, 7.604, 10.241], [6.523, 4.466, 5.898], [3.907, 4.44, 5.76], [3.986, 0.092, 6.006], [8.575, 9.165, 9.837], [1.427, 7.761, 5.932], [8.323, 10.082, 6.963], [5.922, 2.394, 11.491], [4.035, 7.592, 11.99], [5.176, 6.732, 5.998], [1.083, 5.178, 8.584], [6.45, 5.825, 8.116], [5.37, 0.556, 8.145], [10.764, 2.381, 16.207], [2.498, 7.086, 14.052], [7.643, 3.531, 21.604], [9.634, 7.095, 19.221], [7.562, 0.46, 19.025], [9.549, 4.403, 19.811], [7.643, 7.312, 22.983], [0.648, 6.066, 21.401], [4.143, 3.537, 21.613], [5.894, 4.648, 21.887], [4.141, 7.315, 22.988], [5.82, 7.342, 19.096], [5.893, -0.596, 21.895], [0.643, 3.536, 21.613], [9.393, 0.766, 23.375], [8.828, 2.061, 19.15], [2.392, 0.771, 23.383], [4.143, 2.067, 23.007], [5.893, 0.768, 23.373], [1.124, 7.768, 19.27], [7.845, 8.029, 19.395], [2.273, 3.612, 19.879], [2.393, 8.464, 23.42], [2.393, 3.216, 23.426], [3.135, 7.068, 19.115], [1.384, 0.082, 13.933], [9.389, 3.212, 23.425], [0.646, 8.79, 21.603], [4.135, 0.818, 21.42], [6.219, 2.101, 19.292], [2.392, 6.021, 23.366], [2.379, 9.441, 19.776], [7.642, 0.814, 21.418], [3.306, 1.314, 18.647], [4.32, 0.466, 15.087], [6.018, -0.67, 19.872], [1.105, 8.8, 17.59], [4.591, 5.848, 18.319], [9.026, 9.74, 19.867], [4.131, 6.066, 21.402], [2.236, 0.116, 17.48], [0.645, 7.314, 22.988], [5.895, 8.459, 23.415], [2.393, -0.591, 21.9], [7.643, 8.786, 21.596], [4.255, 9.692, 17.64], [8.257, 5.272, 17.841], [4.141, 8.791, 21.603], [0.47, 2.708, 19.436], [0.643, 2.066, 23.007], [4.18, 2.785, 19.405], [9.394, 6.016, 23.355], [1.709, 7.418, 16.099], [9.393, 4.647, 21.887], [2.393, 4.654, 21.892], [4.322, 8.785, 19.362], [0.615, 1.202, 18.174], [5.896, 3.213, 23.426], [0.168, 3.764, 17.696], [7.906, 8.083, 13.017], [5.891, 6.019, 23.353], [0.645, 0.818, 21.42], [7.643, 2.064, 23.003], [7.609, 9.213, 17.929], [1.954, 1.428, 16.045], [9.392, 8.457, 23.413], [1.022, 6.282, 17.811], [7.584, 3.654, 19.142], [9.394, -0.597, 21.896], [5.746, 8.483, 15.718], [7.641, 6.06, 21.399], [9.964, 5.25, 14.091], [6.514, 2.192, 14.715], [9.994, 5.448, 18.321], [7.403, 4.976, 16.339], [4.956, 6.574, 14.122], [4.102, 4.03, 17.91], [10.64, 6.7, 15.171], [5.372, 1.157, 13.708], [9.068, 7.513, 11.881], [5.319, 10.044, 16.276], [7.036, 3.276, 16.913], [2.584, 9.271, 15.679], [3.501, 5.313, 12.563], [5.854, 4.64, 19.726], [3.695, 6.7, 13.201], [8.757, 1.781, 15.968], [0.056, 10.29, 12.872], [8.971, -0.084, 13.538], [6.59, 0.798, 16.793], [5.957, 5.931, 16.544], [8.254, 5.016, 14.894], [7.25, 1.988, 16.008], [0.38, 3.699, 14.797]]}, "run_times": ["melt and quench of 2 cells with the learned potential PET-MAD, 64 runs (166 atoms): 2,057 to 5,194 s each on 4 vCPUs (AMD EPYC, Intel Xeon).", "r²SCAN relaxation, 127 runs (166 atoms): 99 to 726 s each on 16 vCPUs (AMD EPYC, Intel Xeon).", "HSE06 single point, 4 runs (166 atoms): 439 to 823 s each on 16 vCPUs (AMD EPYC, Intel Xeon)."]}